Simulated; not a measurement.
{"formula": "AgCuIn2S4", "space_group": "I-42m", "property": "point defect", "of": {"defect": "Sn on In's site"}, "method": {"name": "r²SCAN supercell at one k-point, searched from several starting structures in PBEsol, corrected for its size, and set against HSE06's band edges", "program": "VASP 6.6.1, with our DFT code for the band edges and the permittivity, and pydefect 0.10.1 for the correction"}, "notes": ["Only the nearest neighbours are listed, so longer bonds may be left out.", "The remaining notes are on the crystal's structure and ground state.", "r²SCAN puts Cu's and Ag's filled d levels too high, so such a compound's gap is typically 0.6 to 1.1 eV too narrow, and can close."], "caution": "Some of these results are doubtful; see the notes after them.", "structure": {"cell": {"a": 5.681, "c": 11.296}, "sites": [["Ag", "2a", 0, 0, 0], ["Cu", "2b", 0, 0, 0.5], ["In", "4d", 0, 0.5, 0.25], ["S", "8i", 0.2316, 0.2316, 0.3803]], "relaxed_in": "r²SCAN", "starting_structure": "a calculated one from the Alexandria database"}, "values": {"host_band_gap_eV": 1.08, "stable_charges": [1, 0], "further_charges_may_be_stable": true, "transition_levels": [{"charges": "+1/0", "above_valence_band_eV": null, "below_conduction_band_eV": null}], "formation_energy_with_fermi_level_at_valence_band_top_eV": {"+1": -0.3, "0": null}, "formation_energy_with_fermi_level_in_mid_gap_eV": 0.24, "growth_for_these_energies": {"favours_the_defect": "most", "chemical_potentials_from_elements_at_0_K_eV": {"Sn": -0.33, "In": -1.0}, "in_equilibrium_with": ["the phases into which the crystal would decompose, in its place", "elemental Ag", "solid AgInS₂ from the Materials Project", "solid AgInSnS₄ from the Materials Project"]}}, "ground_state": {"method": "r²SCAN", "program": "our DFT code", "energy_above_hull_meV_per_atom": 6, "magnetic_order": "none"}, "notes_on_the_results": {"notes": ["Charges from +1 to −1 were calculated, in a supercell of 48 atoms whose images lie 10.6 Å apart. There, at one mean-value k-point, away from Γ, VASP relaxed ten defect structures with PBEsol, and then, with r²SCAN, the best at each charge that the defect held. A relaxation stops, often at its first step in the second functional, once it is predicted to gain under 4 meV more in the first or 8 meV in the second, and that gain is counted. One that runs out of steps may have up to 50 meV left. The size correction (after Kumagai and Oba) uses a static permittivity of 9.9 to 11.2 by axis, from our DFT code's perturbation theory with r²SCAN. That functional gives this crystal a direct gap of only 0.31 eV, so the permittivity is a rough one, from a coarse k-mesh that avoids the points of high symmetry.", "Aligned by the mean electrostatic potential, HSE06's valence-band top lies 0.63 eV below r²SCAN's, and its conduction-band bottom 0.13 eV above r²SCAN's, whose gap is 0.32 eV with the supercell's settings. Unless it is said below, a deep level stays put while those edges move, so its depth changes by that edge's shift.", "The level (+1/0) isn't settled: at a charge of 0, not every starting structure settled in the search for a distortion that traps its electron. It isn't known whether the defect can turn negative.", "At a charge of +1, it has 4 S at 2.46 Å, where In had 4 S at 2.49 Å.", "These energies put the crystal 6 meV per atom above its competing phases of other formulas, which is within the functional's error, so it is taken as level with them, which narrows the chemical potentials' range or fixes them.", "These further numbers aren't settled. By r²SCAN's own states, at +1, 0 and −1, (+1/0) lies 0.04 eV inside the conduction band. At a charge of 0 the search for a trapped electron found one that is bound by 0.11 eV, but only 21% of it lies on its leading atom. The distortion that traps the electron costs 0.38 eV, so that its light would peak at 0.59 eV.", "These numbers aren't settled, and are only for information. With the Fermi level at the valence-band top, the formation energy came out at 0.77 eV or less at a charge of 0. A bound isn't a run's energy, but that of the next charge with a weakly bound carrier added.", "With the Fermi level at the valence-band top, the formation energy is 2.18 eV at a charge of −1. By these runs that charge is never stable, and in a larger cell the defect may not keep it.", "With the Fermi level less than 0.30 eV above the valence-band top its energy is below zero, so it would form until it had pushed the Fermi level back."], "on_the_method": {"known_error": "Twenty donors' levels were 0.15 eV from measured ones on average, but the seven deeper than 0.1 eV were 0.4 off and the worst 1.4; formation energies were 0.5 eV off for Schottky and Frenkel pairs, nearly all in halides, and a like calculation of neutral oxygen vacancies was 0.8 eV off."}}, "run_times": {"this_property": ["Our DFT code, r²SCAN single point (8 atoms, 75 k-points): 7 s on 4 vCPUs (AMD EPYC).", "Our DFT code, HSE06 single point (8 atoms, 75 k-points): 29 s on 16 vCPUs (AMD EPYC).", "Our DFT code, r²SCAN single point with band energies (8 atoms, 5×5×5 k-mesh, bands at 4 k-points): 8 s on 4 vCPUs (AMD EPYC).", "Our DFT code, r²SCAN DFPT permittivity and Born charges with their ground state (8 atoms, 75 k-points): 9.4 min on 4 vCPUs (AMD EPYC).", "Our DFT code, r²SCAN DFPT Γ-point phonons with their ground state (8 atoms, 75 k-points): 7.6 min on 16 vCPUs (AMD EPYC).", "pydefect, finite-size charge corrections, 12 runs: 1 to 3 s each on 4 vCPUs (AMD EPYC), summing to 29 s.", "Its runs, timed or not, include those on the perfect crystal, and any on an element, but not those behind its hull of competing phases."]}}